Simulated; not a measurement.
{"formula": "SnPO3F", "space_group": "P2_1/c", "property": "Raman spectrum", "method": {"name": "harmonic modes at Γ, from force constants by displacements in r²SCAN+rVV10, and Born charges and Raman tensors by perturbation theory in r²SCAN, with Placzek's formula for a powder's areas at 532 nm and 300 K, off resonance", "program": "The DFT code, with our own scripts for the modes, their symmetries and their areas", "known_error": "In our tests on 40 insulators, half of 110 measured Raman lines were met within 1.4%, and nine in ten within 7%; the line of largest area was the one that is measured strongest in 8 of 10 crystals (whose spectra we took from memory), and no efficiency was set against a measured one."}, "notes": ["Strongest means of largest area. Widths aren't calculated, and a narrow line may stand taller.", "Only a few kinds of bond are examined in naming a mode's motion, so it may also stretch others.", "The values leave out spin–orbit coupling.", "The remaining notes are on the crystal's structure and ground state.", "The gap in r²SCAN+rVV10 is typically 20 to 30% too narrow, by our tests."], "structure": {"cell": {"a": 4.623, "b": 12.443, "c": 6.099, "beta": 98.1}, "sites": [["Sn", "4e", 0.0289, 0.1249, 0.2655], ["P", "4e", 0.4029, 0.6483, 0.8419], ["O", "4e", 0.2132, 0.7302, 0.7071], ["O", "4e", 0.2401, 0.5752, 0.9829], ["O", "4e", 0.3138, 0.1948, 0.5387], ["F", "4e", 0.4998, 0.5718, 0.6614]], "relaxed_in": "r²SCAN+rVV10", "starting_structure": "a calculated one from the Materials Project"}, "values": {"lines_allowed_by_symmetry": 36, "strongest_line_cm-1": 247, "strongest_line_percent_of_area": 27, "strongest_line_efficiency_1e-9_per_cm_per_sr": 110, "total_efficiency_1e-9_per_cm_per_sr": 410, "lines": [{"frequency_cm-1": 44, "symmetry": "Ag", "area_percent_of_strongest": null, "kinetic_energy_and_motion": "Sn 65%, O 20%"}, {"frequency_cm-1": 53, "symmetry": "Ag", "area_percent_of_strongest": 14, "kinetic_energy_and_motion": "Sn 56%, O 24%"}, {"frequency_cm-1": 57, "symmetry": "Bg", "area_percent_of_strongest": 2, "kinetic_energy_and_motion": "Sn 65%, O 20%"}, {"frequency_cm-1": 72, "symmetry": "Ag", "area_percent_of_strongest": 34, "kinetic_energy_and_motion": "Sn 77%"}, {"frequency_cm-1": 86, "symmetry": "Bg", "area_percent_of_strongest": 3, "kinetic_energy_and_motion": "Sn 79%"}, {"frequency_cm-1": 94, "symmetry": "Bg", "area_percent_of_strongest": 5, "kinetic_energy_and_motion": "Sn 66%, O 18%"}, {"frequency_cm-1": 130, "symmetry": "Ag", "area_percent_of_strongest": 4, "kinetic_energy_and_motion": "F 53%, O 31%"}, {"frequency_cm-1": 132, "symmetry": "Bg", "area_percent_of_strongest": "<1", "kinetic_energy_and_motion": "F 53%, O 27%; turns PO₃F groups"}, {"frequency_cm-1": 141, "symmetry": "Ag", "area_percent_of_strongest": 11, "kinetic_energy_and_motion": "O 73%"}, {"frequency_cm-1": 171, "symmetry": "Bg", "area_percent_of_strongest": 5, "kinetic_energy_and_motion": "O 74%; turns PO₃F groups"}, {"frequency_cm-1": 171, "symmetry": "Ag", "area_percent_of_strongest": 14, "kinetic_energy_and_motion": "O 51%, Sn 23%, F 20%"}, {"frequency_cm-1": 186, "symmetry": "Bg", "area_percent_of_strongest": "<1", "kinetic_energy_and_motion": "O 72%, P 16%"}, {"frequency_cm-1": 197, "symmetry": "Ag", "area_percent_of_strongest": 9, "kinetic_energy_and_motion": "F 50%, O 31%, Sn 17%"}, {"frequency_cm-1": 197, "symmetry": "Bg", "area_percent_of_strongest": 2, "kinetic_energy_and_motion": "F 48%, O 34%; turns PO₃F groups"}, {"frequency_cm-1": 227, "symmetry": "Ag", "area_percent_of_strongest": 19, "kinetic_energy_and_motion": "O 48%, P 23%, F 23%"}, {"frequency_cm-1": 231, "symmetry": "Bg", "area_percent_of_strongest": "<1", "kinetic_energy_and_motion": "O 57%, Sn 23%"}, {"frequency_cm-1": 236, "symmetry": "Bg", "area_percent_of_strongest": 4, "kinetic_energy_and_motion": "F 31%, Sn 28%, P 22%"}, {"frequency_cm-1": 247, "symmetry": "Ag", "area_percent_of_strongest": 100, "kinetic_energy_and_motion": "O 50%, Sn 36%"}, {"frequency_cm-1": 392, "symmetry": "Bg", "area_percent_of_strongest": "<1", "kinetic_energy_and_motion": "O 80%, F 17%; bends PO₃F groups"}, {"frequency_cm-1": 405, "symmetry": "Ag", "area_percent_of_strongest": 15, "kinetic_energy_and_motion": "O 82%, F 16%; bends PO₃F groups"}, {"frequency_cm-1": 412, "symmetry": "Ag", "area_percent_of_strongest": 19, "kinetic_energy_and_motion": "O 84%; bends PO₃F groups"}, {"frequency_cm-1": 438, "symmetry": "Bg", "area_percent_of_strongest": 3, "kinetic_energy_and_motion": "O 81%; bends PO₃F groups"}, {"frequency_cm-1": 494, "symmetry": "Ag", "area_percent_of_strongest": 9, "kinetic_energy_and_motion": "O 63%, P 21%, F 16%; bends PO₃F groups"}, {"frequency_cm-1": 515, "symmetry": "Bg", "area_percent_of_strongest": 3, "kinetic_energy_and_motion": "O 66%, P 22%; bends PO₃F groups"}, {"frequency_cm-1": 531, "symmetry": "Ag", "area_percent_of_strongest": 2, "kinetic_energy_and_motion": "O 59%, P 29%; bends PO₃F groups"}, {"frequency_cm-1": 552, "symmetry": "Bg", "area_percent_of_strongest": 2, "kinetic_energy_and_motion": "O 59%, P 25%; bends PO₃F groups"}, {"frequency_cm-1": 574, "symmetry": "Bg", "area_percent_of_strongest": 1, "kinetic_energy_and_motion": "O 73%, P 17%; bends PO₃F groups"}, {"frequency_cm-1": 579, "symmetry": "Ag", "area_percent_of_strongest": 5, "kinetic_energy_and_motion": "O 66%, P 22%; bends PO₃F groups"}, {"frequency_cm-1": 846, "symmetry": "Ag", "area_percent_of_strongest": 11, "kinetic_energy_and_motion": "F 57%, P 36%; stretches P–F"}, {"frequency_cm-1": 847, "symmetry": "Bg", "area_percent_of_strongest": 2, "kinetic_energy_and_motion": "F 57%, P 33%; stretches P–F"}, {"frequency_cm-1": 1010, "symmetry": "Bg", "area_percent_of_strongest": 2, "kinetic_energy_and_motion": "O 83%, P 16%; stretches P–O symmetrically"}, {"frequency_cm-1": 1010, "symmetry": "Ag", "area_percent_of_strongest": 48, "kinetic_energy_and_motion": "O 86%; stretches P–O symmetrically"}, {"frequency_cm-1": 1075, "symmetry": "Ag", "area_percent_of_strongest": 8, "kinetic_energy_and_motion": "O 56%, P 44%; stretches P–O antisymmetrically"}, {"frequency_cm-1": 1078, "symmetry": "Bg", "area_percent_of_strongest": 4, "kinetic_energy_and_motion": "O 58%, P 42%; stretches P–O antisymmetrically"}, {"frequency_cm-1": 1110, "symmetry": "Ag", "area_percent_of_strongest": 6, "kinetic_energy_and_motion": "O 59%, P 41%; stretches P–O antisymmetrically"}, {"frequency_cm-1": 1187, "symmetry": "Bg", "area_percent_of_strongest": 6, "kinetic_energy_and_motion": "O 60%, P 40%; stretches P–O antisymmetrically"}], "optical_modes_by_where_symmetry_allows_them": {"Raman": "18Ag + 18Bg", "infrared": "17Au + 16Bu"}, "mean_electronic_permittivity": 3.11}, "ground_state": {"method": "r²SCAN+rVV10", "program": "dft", "energy_above_hull_meV_per_atom": 0, "magnetic_order": "none"}, "notes_on_the_results": {"notes": ["Its lines under 50 cm⁻¹ aren't counted among the strongest, in the shares or in the efficiencies. They lie close to the laser's own line, and their areas go nearly as the inverse square of an unsure frequency. As calculated, and in percent of the strongest line above 50 cm⁻¹, the area is under 1 at 44 cm⁻¹.", "In the vibration at 247 cm⁻¹, with the largest move of an atom taken as 0.1 Å, the first-order changes of length include +0.03 to +0.07 Å for Sn–O (2.14 to 2.20 Å long, and changing most at 2.16).", "For the three strongest lines above 50 cm⁻¹, the sites with at least 15% of the kinetic energy are: Sn (36%) and O1 (32%) in the Ag line at 247 cm⁻¹; O2 (38%), O3 (32%) and O1 (16%) in the Ag line at 1010 cm⁻¹; Sn (77%) in the Ag line at 72 cm⁻¹. An element's sites are numbered in the structure's order.", "A separate calculation of its harmonic spectrum, by frozen waves, found no imaginary mode at its own wavevectors."]}, "run_times": {"this_property": ["r²SCAN+rVV10 finite-difference Γ-point phonons with their ground state (24 atoms, 24 k-points): 2.0 min on 16 vCPUs (AMD EPYC).", "r²SCAN DFPT permittivity and Born charges with their ground state (24 atoms, 24 k-points, further k-points of its own for the field's response): 15 s on 16 vCPUs (AMD EPYC).", "r²SCAN DFPT Raman tensors and χ⁽²⁾ with their ground state (24 atoms, 24 k-points, 40-point k-mesh for the density and further k-points of its own for the field's response): 72 s on 16 vCPUs (AMD EPYC).", "Together these used 55 vCPU-minutes."]}}